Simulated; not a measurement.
{"formula": "KCdVCl6", "space_group": "Cc", "property": "relaxed structure and formation energy", "method": {"name": "r²SCAN+U+rVV10 (U = 1 eV on V)", "program": "dft", "known_error": "On oxides and halides with a U in our tests, it missed measured formation enthalpies by 0.03 eV per atom and volumes by 2% on average. Its competing phases and elements may have used any of our builds. Put on one zero, their energies agreed within 0.13 meV per atom in nine of ten, but about one magnetic run in fifty ended in another state."}, "notes": ["A learned potential took the relaxation's first steps, and DFT finished it. No distortion of lower symmetry was looked for, except any that an order of spins or orbitals brings, so the crystal may be unstable against one.", "The hull is built from a list of measured and predicted phases of these elements, in the same method. Most of those were relaxed by a learned potential and then loosely by DFT, which in a few left the potential's cell as it was.", "The energies of the metals with a U, and of O₂, F₂ and Cl₂, each have a shift that is fitted to measured formation enthalpies.", "A label such as Cl1 counts that element's sites, in the structure's order.", "The formation energy is relative to bcc K, hcp Cd, V's fitted energy and Cl₂'s fitted energy.", "Our list of phases has no other structure of this formula, so none was compared.", "Its gap is called direct or indirect in the zone of the magnetic cell, which is twice as large as the crystal's primitive cell and folds its bands.", "In our tests on five chlorides and bromides, the gap in r²SCAN with a U was up to 1.5 eV too narrow.", "r²SCAN+U+rVV10 can choose the wrong magnetic order, or give one to a crystal that really has none.", "With a U, an order of the d orbitals can distort a crystal far more than it really does."], "caution": "Some of these results are doubtful; see the notes after them.", "values": {"formation_energy_eV_per_atom": -1.617, "energy_above_hull_meV_per_atom": 21, "band_gap_eV": 1.61, "gap_is_direct": false, "least_direct_gap_eV": 1.62, "density_g_per_cm3": 2.82, "volume_Å3_per_atom": 27.15, "magnetic_order": "antiferromagnetic", "kind_of_order_is_decided_in_this_method": true, "net_moment_μB_per_formula_unit": 0.0, "dimensions_of_bonding": 3, "is_polar": true, "nearest_neighbours_Å": {"V–Cl": 2.39, "Cd–Cl": 2.61, "K–Cl": 3.07}, "neighbours": {"K": "6 Cl (3 at 3.07 and 3 at 3.08 Å) [KCl₆ octahedron, angles 86 to 94°]", "Cd": "6 Cl at 2.61 to 2.64 Å [CdCl₆ octahedron, angles 78 to 97°]", "V": "6 Cl (2 at 2.39, 1 at 2.40 and 3 at 2.41 Å) [VCl₆ octahedron, angles 86 to 96°]", "Cl1, Cl2, Cl3, Cl4, Cl5 and Cl6": "1 V at 2.39 to 2.41 Å, 1 Cd at 2.61 to 2.64 Å (V–Cl–Cd 98°) and 1 K at 3.07 to 3.08 Å"}, "shortest_distances_of_other_pairs_Å": {"Cd–V": 3.78}, "lowest_mixture_of_other_formulas": [{"formula": "KCdCl3", "space_group": "Pnma", "share_of_atoms": 0.556, "formation_energy_eV_per_atom": -1.751, "structure_is_from": "the Materials Project"}, {"formula": "VCl3", "space_group": "P-1", "share_of_atoms": 0.444, "formation_energy_eV_per_atom": -1.498, "structure_is_from": "the Materials Project"}], "energy_above_that_mixture_meV_per_atom": 21}, "structure": {"cell": {"a": 6.564, "b": 11.344, "c": 13.128, "beta": 90.16}, "sites": [["K", "4a", 0, 0.0021, 0], ["Cd", "4a", 0.0001, 0.3328, 0.25], ["V", "4a", 0.0009, 0.3338, 0.75], ["Cl", "4a", 0.1278, 0.4859, 0.642], ["Cl", "4a", 0.1641, 0.1891, 0.6441], ["Cl", "4a", 0.2074, 0.1829, 0.1406], ["Cl", "4a", 0.2937, 0.3223, 0.8576], ["Cl", "4a", 0.3298, 0.3041, 0.3595], ["Cl", "4a", 0.3675, 0.0117, 0.3563]], "relaxed_in": "r²SCAN+U+rVV10 (U = 1 eV on V)", "before_relaxation": {"source": "a calculated one from the Alexandria database", "space_group": "P-31c", "cell": {"a": 6.656, "c": 13.664}, "sites": [["K", "2b", 0, 0, 0], ["Cd", "2c", "1/3", "2/3", 0.25], ["V", "2d", "2/3", "1/3", 0.25], ["Cl", "12i", 0.0302, 0.3861, 0.6474]]}}, "notes_on_the_results": {"notes": ["The lowest orders that were compared lie within 1 meV per magnetic atom of each other, so in this method the crystal would order only below about 10 K, if at all, unless other pairs of spins couple more strongly.", "The crystal's relaxation began in space group P-31c with 18 atoms in the primitive cell, and didn't keep that symmetry.", "Through its 6 Cl, Cd shares edges with 3 V. Through its 6 Cl, V shares edges with 3 Cd. That count leaves out K.", "Occupations of the d shells' natural orbitals, out of 1 for each spin, with U = 1 eV on V: V, majority 0.99 × 2, 0.29, 0.28, 0.13 and minority 0.23 × 2, 0.09, 0.06 × 2.", "The electrons with a U may settle in several states, and this is the lowest that a search found in this cell. The orbitals with a U have less symmetry than the starting structure, and the atoms were free to follow."]}, "run_times": {"relaxation_and_ground_state": ["The learned potential PET-OMat, first guess at the structure, which DFT may not use (18 atoms): 6 s on 4 vCPUs (AMD EPYC).", "r²SCAN+U+rVV10 single point (18 atoms, 32 k-points, spin-polarised): 2.1 min on 4 vCPUs (Intel Xeon).", "r²SCAN+U+rVV10 search for the lowest filling of the orbitals, 2 runs (18 atoms, spin-polarised, light settings): 3.0 min (12 k-points) and 14 min (9 k-points) on 4 vCPUs (Intel Xeon).", "r²SCAN+U+rVV10 search for the lowest filling of the orbitals (36 atoms, 4 k-points, spin-polarised, light settings): 47 s on 16 vCPUs (Intel Xeon).", "r²SCAN+U+rVV10 single point, 6 runs (18 atoms): from 32 s to 2.0 min (both of those: 32 k-points, spin-polarised) on 4 vCPUs (Intel Xeon), summing to 6.5 min.", "r²SCAN+U+rVV10 single point, 17 runs (spin-polarised): from 7 s (18 atoms, 24 k-points, light settings) to 50 s (36 atoms, 12 k-points, light settings) on 16 vCPUs, summing to 6.8 min.", "r²SCAN+U+rVV10 relaxation, 6 runs (spin-polarised): from 22 s (18 atoms, 24 k-points, 5 steps) to 3.4 min (36 atoms, 54 k-points, 2 steps) on 16 vCPUs, summing to 7.6 min.", "r²SCAN+U+rVV10 single point with band energies, 2 runs (36 atoms, 54 k-points, spin-polarised): 2.6 min (bands at 59 k-points) and 3.4 min (bands at 62 k-points) on 16 vCPUs.", "Together these used 7.4 vCPU-hours."]}}